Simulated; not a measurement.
{"formula": "SrGeO3", "space_group": "Pm-3m", "property": "the elastic constants, and the bulk, shear and Young's moduli", "method": {"name": "small strains, starting from the crystal as relaxed in BLYP", "program": "our DFT code", "run_in": "BLYP", "as_run": ["Our DFT code strained the relaxed crystal, in BLYP."], "in_general": "The cell is strained slightly along each independent direction, its atoms are relaxed, and the elastic constants are read from the stresses, in the ground state's own method and magnetic order. The moduli are Hill's means for a dense polycrystal at 0 K. They say how a perfect crystal gives at first, and nothing of when it yields or breaks. Our DFT code, VASP or ABINIT gives the forces and stresses, and our own scripts fit the constants to them. Outside our DFT code they also relax the atoms, and they correct VASP's stress for its cutoff."}, "notes": ["Our DFT code strained the relaxed crystal, in BLYP."], "values": {"bulk_modulus_in_GPa": 141, "shear_modulus_in_GPa": 105, "Young's_modulus_in_GPa": 253}, "structure": {"cell": {"a": 3.897}, "sites": [["Sr", "1a", 0, 0, 0], ["Ge", "1b", 0.5, 0.5, 0.5], ["O", "3c", 0, 0.5, 0.5]], "relaxed_in": "BLYP", "starting_structure": "a measured one from the Crystallography Open Database"}, "notes_on_the_results": {"notes": ["Elastic constants in GPa (atoms relaxed under strains of about 2%): C₁₁ = 243, C₁₂ = 90.0, C₄₄ = 130.", "A polycrystal, by Hill's mean: bulk modulus 141 GPa, shear modulus 105 GPa, Young's modulus 253 GPa, Poisson's ratio 0.20."]}, "run_times": {"this_calculation": ["Our DFT code, BLYP relaxation in a fixed cell for the elastic constants, 2 runs (5 atoms, 17×17×17 k-mesh, 1 step): 3 to 8 s each on 16 vCPUs (AMD EPYC)."]}}